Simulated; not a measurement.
{"formula": "BaMo3(BO3)4", "space_group": "C2", "property": "magnetic ordering temperature, exchange couplings and magnons", "method": {"name": "r²SCAN+U (U = 2.7 eV on Mo) fit to collinear orders' energies, with a classical Monte Carlo", "program": "The DFT code and UppASD 6.0.2", "known_error": "On oxides and fluorides with a U it was mostly too low, and came within a quarter of the measured ordering temperature for 7 of 9 in our first test but only 1 of 11 in a second, where it gave 0.1 to 2 times the measured one, and it was far too high for a ferromagnetic iodide."}, "notes": ["The couplings are from the energies of collinear orders, with the relaxed crystal held. 22 runs were made, in cells of up to 80 atoms. The k-meshes have 24 to 45 points.", "The magnons are from linear spin-wave theory without anisotropy.", "The Curie–Weiss temperature is much rougher than an ordering temperature, and can have the wrong sign where couplings compete.", "A coupling's neighbours are the number of such pairs that an atom of its first site has, on average.", "With a U the couplings and magnons may still be too strong. Classical spins order too low, which can hide that in the temperature.", "An element's sites are numbered as they come in the structure.", "The remaining notes are on the crystal's structure and ground state.", "The gap in r²SCAN+U may be too narrow, but a U on Mo or W can also open a gap in a crystal that is really a metal.", "r²SCAN+U can choose the wrong magnetic order, or give one to a crystal that really has none.", "With a U, an order of the d orbitals can distort a crystal far more than it really does."], "caution": "The crystal's structure or ground state is in some doubt; see the notes after the results.", "values": {"neel_temperature_K": 39, "mean_field_temperature_K": 81, "curie_weiss_temperature_K": -46, "model_keeps_the_order": true, "magnon_bandwidth_meV": 19, "fastest_magnon_speed_km_per_s": 5.8, "slowest_magnon_speed_km_per_s": 2.5, "mean_spins_with_what_they_induce_μB": {"Mo1": 2.0, "Mo2": 3.0}, "chief_couplings": [{"pair": "Mo1–Mo2", "distance_Å": 3.3, "neighbours": 2, "spins": "opposed", "J_meV": -8.0}, {"pair": "Mo1–Mo2", "distance_Å": 4.69, "neighbours": 2, "spins": "parallel", "J_meV": 1.7}, {"pair": "Mo1–Mo2", "distance_Å": 5.06, "neighbours": 2, "spins": "parallel", "J_meV": 0.6}, {"pair": "Mo1–Mo2", "distance_Å": 5.06, "neighbours": 2, "spins": "opposed", "J_meV": 0.38}, {"pair": "Mo1–Mo2", "distance_Å": 5.74, "neighbours": 2, "spins": "parallel", "J_meV": 0.04}, {"pair": "Mo2–Mo2", "distance_Å": 3.32, "neighbours": 1, "spins": "opposed", "J_meV": -10.3}, {"pair": "Mo2–Mo2", "distance_Å": 4.68, "neighbours": 1, "spins": "opposed", "J_meV": -1.3}, {"pair": "Mo2–Mo2", "distance_Å": 5.01, "neighbours": 2, "spins": "opposed", "J_meV": 0.47}, {"pair": "Mo2–Mo2", "distance_Å": 6.3, "neighbours": 2, "spins": "parallel", "J_meV": 0.7}, {"pair": "Mo2–Mo2", "distance_Å": 6.3, "neighbours": 2, "spins": "parallel", "J_meV": 0.29}, {"pair": "Mo2–Mo2", "distance_Å": 6.37, "neighbours": 2, "spins": "opposed", "J_meV": 0.44}, {"pair": "Mo2–Mo2", "distance_Å": 6.68, "neighbours": 1, "spins": "parallel", "J_meV": -0.23}, {"pair": "Mo1–Mo1", "distance_Å": 6.3, "neighbours": 4, "spins": "parallel", "J_meV": 0.25}, {"pair": "Mo1–Mo1", "distance_Å": 6.37, "neighbours": 2, "spins": "opposed", "J_meV": 0.39}]}, "structure": {"cell": {"a": 7.881, "b": 9.833, "c": 6.368, "beta": 111.31}, "sites": [["Ba", "2a", 0, 0, 0], ["Mo", "2a", 0, 0.4409, 0], ["Mo", "4c", 0.2229, 0.7763, 0.5573], ["B", "2b", 0, 0.0587, 0.5], ["B", "2b", 0, 0.4984, 0.5], ["B", "4c", 0.2203, 0.7189, 0.0646], ["O", "2b", 0, 0.6378, 0.5], ["O", "2b", 0, 0.9166, 0.5], ["O", "4c", 0.0631, 0.4276, 0.354], ["O", "4c", 0.0894, 0.1226, 0.3826], ["O", "4c", 0.1797, 0.7887, 0.2196], ["O", "4c", 0.182, 0.5832, 0.0175], ["O", "4c", 0.1992, 0.2897, 0.07]], "relaxed_in": "r²SCAN+U (U = 2.7 eV on Mo)", "starting_structure": "a calculated one from the Alexandria database"}, "ground_state": {"method": "r²SCAN+U", "program": "dft", "energy_above_hull_meV_per_atom": 66, "magnetic_order": "antiferromagnetic"}, "notes_on_the_results": {"notes": ["They are fitted to E = −Σ J e·e over pairs of unit vectors, so a positive J favours parallel spins. There are 16 couplings, out to 6.7 Å, which take in those of longer bonds. Of the couplings, 2 are too small to tell from none, and taken as none. The fit misses the energies by 0.03 meV per spin, where those energies span 21 meV per spin.", "All of one atom's couplings add up to: Mo1 +20.1, Mo2 +21.4 meV. In such a sum each counts as positive where it favours this order. In the model, parallel spins lie 16 meV per spin above this order, with the structure held.", "In the model this order is stable against every small turn, so no spiral, canting or other order lies lower.", "With the same couplings, quantum spins that all had one S would have mean-field and Curie–Weiss temperatures (S + 1)/S times as large as these classical ones. But the model's moments differ in size, and if the real spins do too, no such factor holds.", "The remaining notes are on the crystal's structure and ground state.", "The crystal's relaxation began in space group R32 with 20 atoms in the primitive cell, and didn't keep that symmetry.", "Against the structure on which the magnetic orders were first compared, the lowest one's relaxation shifts atoms by up to 0.11 Å.", "A U works against bonds between atoms of Mo or W, and favours moments in their place. In this crystal, atoms of Mo or W have moments, and their polyhedra share edges or faces. Not all such neighbours really bond. But if these do, their moments, their couplings and the gap may be false, and a form with shorter bonds may be more stable. An oxide may also seem much more stable than it is: of 36 with such moments, the U lowered the energy above the hull in 28, and by over 100 meV per atom in 11."]}, "run_times": {"this_property": ["r²SCAN+U single point, 22 runs (spin-polarised): from 32 s (40 atoms, 45 k-points) to 2.3 min (80 atoms, 24 k-points) on 16 vCPUs (AMD EPYC), summing to 26 min.", "UppASD, classical Heisenberg Monte Carlo temperature scan with the model's ground state and spin waves (6 spins and 48 couplings per cell, supercells of some thousands of spins): 46 s on 16 vCPUs (AMD EPYC).", "Together these used 7.2 vCPU-hours."]}}